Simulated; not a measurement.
{"formula": "IrPdGe2", "space_group": "Pmc2_1", "property": "relaxed structure and formation energy", "method": {"name": "r²SCAN", "program": "our DFT code", "known_error": "On alloys and other crystals with few anions or none in our tests, it missed measured formation enthalpies by 0.05 eV per atom and volumes by 1.5% on average. Its competing phases and elements may have used one too. Put on one zero, their energies agreed within 0.13 meV per atom in nine of ten, but about one magnetic run in fifty ended in another state."}, "notes": ["A learned potential took the relaxation's first steps, and DFT finished it. No distortion of lower symmetry was looked for, except any that an order of spins or orbitals brings, so the crystal may be unstable against one.", "The values with spin–orbit coupling rest on a further run, with no atom moved. All the others leave it out. In our tests on six compounds, our DFT code and VASP differed by 0.01 eV per atom on average in the coupling's effect on the formation energy.", "The hull is built from a list of measured and predicted phases of these elements, in the same method. Most of those were relaxed by a learned potential and then loosely by DFT, which in a few left the potential's cell as it was.", "In our tests the cohesive energies of 22 transition metals missed by 0.4 eV per atom on average, and a compound carries its elements' errors in proportion.", "The states at the Fermi level are averaged over about 0.1 eV.", "A label such as Ge1 counts that element's sites, in the structure's order.", "The formation energy is relative to fcc Ir, fcc Pd (ferromagnetic in r²SCAN, unlike the real metal; the moments lower that metal by about 10 meV per Pd atom) and diamond Ge."], "structure": {"cell": {"a": 3.631, "b": 6.266, "c": 5.573}, "sites": [["Ir", "2a", 0, 0.0469, 0], ["Pd", "2b", 0.5, 0.4448, 0.0007], ["Ge", "2a", 0, 0.3246, 0.3134], ["Ge", "2b", 0.5, 0.1599, 0.6926]], "relaxed_in": "r²SCAN", "before_relaxation": {"source": "a calculated one from the Open Quantum Materials Database", "space_group": "Pmc2_1", "cell": {"a": 3.598, "b": 6.355, "c": 5.648}, "sites": [["Ir", "2a", 0, 0.0507, 0], ["Pd", "2b", 0.5, 0.4453, 0.0014], ["Ge", "2a", 0, 0.3224, 0.3156], ["Ge", "2b", 0.5, 0.1615, 0.6928]]}}, "values": {"formation_energy_eV_per_atom": -0.415, "energy_above_hull_meV_per_atom": 0, "cohesive_energy_eV_per_atom": 5.16, "band_gap_eV": 0.0, "states_at_fermi_level_per_eV_per_atom": 0.16, "unenhanced_sommerfeld_coefficient_mJ_per_K2_per_mol_of_atoms": 0.37, "density_g_per_cm3": 11.63, "volume_Å3_per_atom": 15.85, "magnetic_order": "none", "formation_energy_with_spin_orbit_eV_per_atom": -0.401, "band_gap_with_spin_orbit_eV": 0.0, "states_at_fermi_level_with_spin_orbit_per_eV_per_atom": 0.16, "dimensions_of_bonding": 3, "is_polar": true, "nearest_neighbours_Å": {"Ir–Ge": 2.47, "Pd–Ge": 2.48}, "neighbours": {"Ir": "6 Ge at 2.47 to 2.59 Å, 2 Ir at 2.85 Å and 2 Pd at 3.08 Å", "Pd": "6 Ge at 2.48 to 2.70 Å, 2 Pd at 2.87 Å and 2 Ir at 3.08 Å", "Ge1": "2 Ir at 2.47 and 2.55 Å and 4 Pd (2 at 2.54 and 2 at 2.63 Å)", "Ge2": "4 Ir (2 at 2.48 and 2 at 2.59 Å) and 2 Pd at 2.48 and 2.70 Å"}, "shortest_distances_of_other_pairs_Å": {"Ge–Ge": 2.97}, "lowest_mixture_of_other_formulas": [{"formula": "Ir4Ge5", "space_group": "P-4c2", "share_of_atoms": 0.45, "formation_energy_eV_per_atom": -0.355, "structure_is_from": "the Materials Project"}, {"formula": "IrPd3Ge4", "space_group": "Pm", "share_of_atoms": 0.4, "formation_energy_eV_per_atom": -0.416, "structure_is_from": "OQMD"}, {"formula": "Pd2Ge", "space_group": "P-62m", "share_of_atoms": 0.15, "formation_energy_eV_per_atom": -0.522, "structure_is_from": "the Materials Project"}], "energy_above_that_mixture_meV_per_atom": -10}, "notes_on_the_results": {"notes": ["Another structure of this formula, one from OQMD in space group P2_1/m, lies 1 meV per atom above the crystal, which counts as a tie, and has nearly the same volume.", "The relaxed crystal is itself among the listed phases, one from OQMD.", "No lower state came from starting with parallel spins."]}, "run_times": {"relaxation_and_ground_state": ["The learned potential PET-MAD, first guess at the structure, which DFT may not use (8 atoms): 17 s on 4 vCPUs (AMD EPYC).", "Our DFT code, r²SCAN single point, 5 runs (8 atoms): from 14 s (240 k-points, light settings) to 36 s (672 k-points) on 4 vCPUs (AMD EPYC), summing to 1.8 min.", "Our DFT code, r²SCAN relaxation (8 atoms, 300 k-points, 6 steps): 11 s on 16 vCPUs (AMD EPYC).", "Our DFT code, r²SCAN single point with band energies (8 atoms, 360 k-points, bands at 300 k-points): 16 s on 16 vCPUs (AMD EPYC).", "Our DFT code, r²SCAN single point with density of states (8 atoms, 192 k-points, 1,536-point k-mesh for the density of states): 11 s on 16 vCPUs (AMD EPYC).", "Our DFT code, r²SCAN+SOC single point with density of states (8 atoms, 192 k-points, 1,536-point k-mesh for the density of states): 54 s on 16 vCPUs (AMD EPYC).", "Together these used 33 vCPU-minutes."]}}